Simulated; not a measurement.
{"fragment": "H", "formula": "H", "covered_by": "CO*, 6 in the cell, or 5.6 a nm²", "face": "Rh(211)", "about": "Part of a network of reactions for the thermal atomic layer deposition of Rh on itself. The slab was cut from the crystal at rev-vdW-DF2's lattice (a = 3.811 Å), and is 8.4 Å thick, with its lowest 50% of atoms held. It has (111) terraces three atoms wide, between (100) steps. In rev-vdW-DF2's tests of this slab with Cl, CO and an adatom, a finer k-mesh than the energies' moved an energy of adsorption by up to 0.02 eV (1.3%), a wider cell (where the site was the same) by 0.006 eV (0.4%), and more held layers by 0.03 eV (1.7%), where the percentages are of those energies' mean size. The clean slab has no moment in rev-vdW-DF2, but r²SCAN+rVV10 has a magnetic state that is 2 meV an atom lower, which isn't used.", "method": "Plane-wave PAW DFT in our DFT code. rev-vdW-DF2 made the structures and vibrations, from starts that learned potentials proposed, and r²SCAN+rVV10, optB88-vdW and RPBE are single points on those structures. optB88-vdW is close kin to rev-vdW-DF2, so their agreement shows little. RPBE has no dispersion, so it binds large fragments too weakly, to the slab and to each other. A star marks what is adsorbed. Energies are electronic, with no zero-point energy unless they say so. PET-MAD ran with D3 dispersion. The slab is Rh72, with its lowest 36 atoms held, in a cell of 1.07 nm² by 25 Å, with a dipole correction. Its k-mesh is 2×2 shifted for structures and 3×3 for energies, which are extrapolated from a Gaussian smearing of 0.2 eV. Each energy had a search for lower electronic states. rev-vdW-DF2's also tested for a magnet, and the other methods have spin only where it found one. In a bond or a structure the slab's atoms are marked (s) and the layer's (l), and z is from the slab's highest atom under the layer alone. Atoms count as bonded within 1.22 times the sum of their covalent radii plus 0.1 Å, and hollows of different stacking aren't told apart. Wavenumbers are with the slab held still, so by the reduced mass the stretch of a bond to one of its atoms is too low, by up to about half where that atom is much the lighter. The layer is held still too, so the stretch of a heavy atom's bond to one of its light atoms can be several times too low. The layer's copies are spectators, and whatever the equation names is added to them. Every structure has that same count, which stay whole on the slab but are arranged anew, and its energy is taken against the layer alone, as its own search arranged it, which needn't be the lowest way. What is added can squeeze the spectators into the rest of a small cell, which can cost more than on a wide face at this coverage. Only a metal atom that is added, bare or in a complex, may bond to spectators, and not if one of its ligands is their like. Any other bond to one counts as another species, and so as another step. Whether such a layer would form, or last at a process's temperature, isn't tested here.", "the_layer_alone_in_rev-vdW-DF2": {"copies_by_their_bonds": {"C to 2 Rh": 6}}, "known_errors": ["Against 9 binding energies of H, O and small molecules on Ru, Rh and Ir, derived from measurements, the mean absolute error was 0.33 eV (29% of the mean size) in rev-vdW-DF2, 0.49 (43%) in r²SCAN+rVV10, 0.33 (29%) in optB88-vdW and 0.29 (25%) in RPBE. In rev-vdW-DF2, all of them were too strong. RPBE's error is mostly that of NH₃ and two alkanes, which it binds too weakly or not at all. In rev-vdW-DF2, 7 differences between them of over 0.2 eV (0.61 on average) were 25% off, and 100% had the right sign. So rev-vdW-DF2 missed our pass mark (0.2 eV and 25%, with differences under 50% off and 85% right in sign). Trends between faces are barely tested. No measured case had a halogen, a precursor or a large ligand, or was on Mo or a compound.", "That check is of clean faces. Among spectators only two values were checked, water's binding among O on Ru and CO's barrier to burning among O on Rh (with 0.44 of a layer, against the measured 0.5), and the mean absolute error was 0.18 eV (20% of the mean size) in rev-vdW-DF2, 0.33 (37%) in r²SCAN+rVV10, 0.18 (21%) in optB88-vdW and 0.27 (30%) in RPBE. These are too few for a pass.", "A lower arrangement may exist. A fragment that is no step's reactant has seldom had such a start.", "Of 161 random states and tops on covered faces, a search twice as long from another seed found one lower by over 0.1 eV for 29 (18%), by 1.12 eV at most, and only a higher one for 25. It found one for 1 of the 2 that had none.", "In 14 random cases with no spin in the narrower cells, VASP's r²SCAN+rVV10 gave the saddles' heights over their two ends within 0.008 eV of this program's on average (1.0% of their mean size), and 0.04 eV at worst."], "search": "The learned potential PET-MAD relaxed 68 starts, and then 32 changes to the lowest. Some were set aside, as it bonded to a spectator (6 starts). Another learned potential relaxed the lowest again. DFT relaxed 5 of the proposed structures.", "reaction": "0.5 H2(g) → H*", "its_energy_eV": {"covered": {"rev-vdW-DF2": -0.45, "r²SCAN+rVV10": -0.57, "optB88-vdW": -0.39, "RPBE": -0.15, "range": "0.42 eV, 108% of their mean size (0.18 eV without RPBE)", "signs": "agree"}, "clean": {"rev-vdW-DF2": -0.56, "r²SCAN+rVV10": -0.68, "optB88-vdW": -0.52, "RPBE": -0.43}}, "rise_from_the_clean_face_eV": {"rev-vdW-DF2": 0.11, "r²SCAN+rVV10": 0.11, "optB88-vdW": 0.13, "RPBE": 0.28, "range": "0.17 eV, 108% of their mean size (0.02 eV without RPBE)", "signs": "agree"}, "in_rev-vdW-DF2": {"bonded": "H to 2 Rh", "bonded_on_the_clean_face": "H to 2 Rh", "bonds_to_the_slab_Å": {"H1–Rh(s)": [1.75, 1.76]}, "bader_charge_e": -0.12, "work_function_eV": {"the_layer_alone": 6.62, "with_it": 6.62}, "wavenumbers_cm-1": "307 1075 1362", "to_the_nearest_spectators_Å": ["H1–C(l) 2.62", "H1–C(l) 2.68", "H1–O(l) 3.23"], "structure_Å": "H1 0.00 0.00 1.03; Rh(s) 0.93 -1.04 -0.04; Rh(s) -1.16 0.73 -0.05; C(l) -1.87 1.78 1.48; C(l) 1.96 -1.77 1.51; O(l) 2.89 1.37 1.48"}, "run_times": ["a search for a fragment's layers with the learned potential PET-MAD (116 atoms): 4,606 s on 16 vCPUs (AMD EPYC).", "anneals by molecular dynamics, and relaxations with a learned potential, and not DFT (84 atoms): 106 s on one shared H100.", "relaxations with a learned potential, and not DFT, 2 runs (84 to 85 atoms): 2 to 3 s each on one shared H100.", "rev-vdW-DF2 relaxation of a slab in our DFT code, 9 runs (84 to 85 atoms): 76 to 674 s each on 16 vCPUs (AMD EPYC, Intel Xeon).", "rev-vdW-DF2 single point on a slab in our DFT code, with a search for lower electronic states, 4 runs (84 to 85 atoms): 34 to 1,618 s each on 16 vCPUs (AMD EPYC, Intel Xeon).", "a search for a fragment's poses with the learned potential PET-MAD (73 atoms): 53 s on 16 vCPUs (AMD EPYC).", "a search for a fragment's poses among spectators with the learned potential PET-MAD (85 atoms): 267 s on 16 vCPUs (AMD EPYC).", "r²SCAN+rVV10 single point on a slab in our DFT code, with a search for lower electronic states, 2 runs (84 to 85 atoms): 304 to 376 s each on 16 vCPUs (AMD EPYC, Intel Xeon).", "optB88-vdW single point on a slab in our DFT code, with a search for lower electronic states, 2 runs (84 to 85 atoms): 74 to 94 s each on 16 vCPUs (AMD EPYC).", "RPBE single point on a slab in our DFT code, with a search for lower electronic states, 2 runs (84 to 85 atoms): 38 to 53 s each on 16 vCPUs (AMD EPYC).", "rev-vdW-DF2 force constants of an adsorbate by finite differences in our DFT code (85 atoms): 223 s on 16 vCPUs (Intel Xeon)."]}